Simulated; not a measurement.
{"formula": "MgZr4Cu", "space_group": "P4/mmm", "property": "orbital make-up of the electronic states", "method": {"name": "r²SCAN, with Löwdin's projections of the states", "program": "our DFT code", "known_error": "In our tests on 61 crystals, our DFT code and VASP agreed within 0.05 eV on a centre and 1 point on a share nine times in ten, but another choice of orbitals often changes a share by 10 to 60% of itself, and typically moves a centre by 0.1 eV, or by 0.3 for an early metal's d and 0.7 for a metal's p."}, "notes": ["Our DFT code projects the states on free atoms' orbitals, made orthogonal by Löwdin's method, and our own script averages over energy, so counts and shares are approximate.", "A shell's centre is the mean energy of the middle 80% of its filled states, over all its element's atoms, and its marks are the means around their 10% and 90% points. Its count includes its share of the bonds, so a formally empty shell has one too.", "Energies are from the Fermi level, and states are counted down to −12 eV, or −17 for Zr 4d. A shell may have gaps between its marks, so its centre is a mean and needn't be a level. Weight in a distant band can pull a mark far out, and the centre too.", "Densities of states are of both spins, and are converged to about 5%, except beside narrow peaks and in dips. Those at the Fermi level are averaged over about 0.1 eV, so beside a steep edge they take in its tail.", "The rest of the states lies in shells that aren't named, such as most elements' outer s, or in no orbital, as between the atoms. Most metals' empty p shells aren't projected on, so their neighbours' counts and shares take in part of that weight."], "values": {"filled_shells": {"Zr 4d": {"electrons_per_atom": 3.2, "centre_eV": -1.55, "lower_mark_eV": -3.5, "upper_mark_eV": -0.5}, "Cu 3d": {"electrons_per_atom": 9.7, "centre_eV": -3.56, "lower_mark_eV": -4.0, "upper_mark_eV": -2.6}}, "states_at_the_fermi_level_per_eV_per_atom": 0.65, "mean_states_per_eV_per_atom_in_ranges_from_the_fermi_level": {"−1.5 to 0 eV": 0.95, "−0.3 to 0 eV": 0.6, "0 to 0.3 eV": 0.9, "0 to 1.5 eV": 0.96}, "shares_at_the_fermi_level_percent": {"Zr 4d": 74, "Cu 3d": 2, "the rest": 24}, "states_at_the_fermi_level_per_eV_per_atom_of_its_element": {"Zr 4d": 0.72, "Cu 3d": 0.08}}, "structure": {"cell": {"a": 3.167, "c": 12.723}, "sites": [["Mg", "1a", 0, 0, 0], ["Zr", "2g", 0, 0, 0.3633], ["Zr", "2h", 0.5, 0.5, 0.1899], ["Cu", "1d", 0.5, 0.5, 0.5]], "relaxed_in": "r²SCAN", "starting_structure": "a calculated one from the Alexandria database"}, "ground_state": {"method": "r²SCAN", "program": "our DFT code", "energy_above_hull_meV_per_atom": 12, "magnetic_order": "none"}, "notes_on_the_results": {"notes": ["Within 1.5 eV of the Fermi level the density of states, per eV and atom and averaged over about 0.1 eV, is highest (1.78) at −0.85 eV. It stays above half of that from −1.68 to −0.68 eV, which reaches beyond those 1.5 eV. Within 1.5 eV of the Fermi level it is lowest (0.59) at −0.05 eV."]}, "run_times": {"this_property": ["Our DFT code, r²SCAN single point with density of states (6 atoms, 363 k-points, 2,646-point k-mesh for the density of states): 39 s on 4 vCPUs (AMD EPYC)."]}}